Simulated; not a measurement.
{"formula": "Ag3MnSc3S8", "space_group": "R-3m", "property": "electric field gradients and quadrupole couplings", "method": {"name": "r²SCAN", "program": "dft", "known_error": "In our tests on 74 crystals, none a known magnet or with a U, 83 quadrupole couplings lay typically 10% from the measured ones, but small ones can be far off, and in four salts with nearly degenerate d orbitals Fe's Mössbauer splittings were mostly 1.6 to 3 times too large."}, "notes": ["The gradients are for atoms at rest. Vzz is the tensor's principal value of largest size. A coupling is the size of eQVzz/h, for the isotope's tabulated quadrupole moment Q (Stone, IAEA, INDC(NDS)-0833, 2021). A site's number counts its element's sites in the structure's order.", "The gradients are those of the magnetic state, whose order, uneven filling of the orbitals or slight distortion can give a site a gradient or an asymmetry that the structure's symmetry forbids. Where it makes a site's atoms differ, the largest is given. An NQR line leaves out the hyperfine field of that order, which would split it.", "The remaining notes are on the crystal's structure and ground state.", "r²SCAN can choose the wrong magnetic order, or give one to a crystal that really has none."], "caution": "The crystal's structure or ground state is in some doubt; see the notes after the results.", "structure": {"cell": {"a": 7.359, "c": 19.335}, "sites": [["Ag", "9d", 0.5, 0, 0.5], ["Mn", "3a", 0, 0, 0], ["Sc", "9e", 0.5, 0, 0], ["S", "6c", 0, 0, 0.2596], ["S", "18h", 0.1547, 0.8453, 0.071]], "relaxed_in": "r²SCAN", "starting_structure": "a calculated one from the Alexandria database"}, "values": {"sites": {"Ag": {"Vzz_1e21_V_per_m2": -3.04, "asymmetry": 0.18}, "Mn": {"Vzz_1e21_V_per_m2": -1.02, "asymmetry": 0.0, "isotope": "55Mn", "quadrupole_coupling_size_MHz": 8.12, "highest_NQR_line_MHz": 2.44}, "Sc": {"Vzz_1e21_V_per_m2": 1.41, "asymmetry": 0.26, "Vzz_axis": "at 88° to its shortest bond (to S)", "isotope": "45Sc", "quadrupole_coupling_size_MHz": 7.52, "highest_NQR_line_MHz": 1.6}, "S1": {"Vzz_1e21_V_per_m2": 1.7, "asymmetry": 0.0, "isotope": "33S", "quadrupole_coupling_size_MHz": 2.85, "highest_NQR_line_MHz": 1.42}, "S2": {"Vzz_1e21_V_per_m2": 7.15, "asymmetry": 0.2, "isotope": "33S", "quadrupole_coupling_size_MHz": 12.0, "highest_NQR_line_MHz": 6.04}}}, "ground_state": {"method": "r²SCAN", "program": "dft", "energy_above_hull_meV_per_atom": 54, "magnetic_order": "antiferromagnetic"}, "notes_on_the_results": {"notes": ["The remaining notes are on the crystal's structure and ground state.", "Without a U, the gap in r²SCAN of a compound with moments on an open d shell can be several times too narrow."]}, "run_times": {"this_property": ["r²SCAN single point with electric field gradients (30 atoms, 64 k-points, spin-polarised): 24 s on 16 vCPUs (AMD EPYC)."]}}